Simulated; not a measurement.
{"formula": "V5RhIr4", "space_group": "P4/mmm", "property": "plasma frequency and Fermi velocity", "method": {"name": "r²SCAN", "program": "The DFT code and BoltzTraP2 26.3.1", "known_error": "In our tests on 28 metals, its plasma frequencies missed the measured ones by 13% in the median and were mostly too high, most of all in the magnets Fe and FeSn, at 1.7 and 2.6 times the measured."}, "notes": ["BoltzTraP2 interpolated the bands from 918 irreducible k-points. The sums over the Fermi surface are at 300 K, without spin–orbit coupling. The plasma frequency is Drude's, unscreened. All electrons are taken to have one mean free path λ, which isn't calculated. Correlations that make electrons heavier are left out.", "These are the figures of the magnetic order that is given, and can change much with that order.", "The remaining notes are on the crystal's structure and ground state.", "r²SCAN can give a metal moments that are too large, or that the real one lacks, and can choose the wrong order."], "caution": "The crystal's structure or ground state is in some doubt; see the notes after the results.", "values": {"plasma_frequency_eV": 5.99, "rms_fermi_velocity_1e5_m_per_s": 4.64, "resistivity_times_mean_free_path_1e-16_ohm_m2": 6.89, "lowest_plasma_frequency_eV": 4.98, "highest_plasma_frequency_eV": 6.44, "resistivity_times_mean_free_path_along_best_axis_1e-16_ohm_m2": 5.82, "resistivity_times_mean_free_path_along_worst_axis_1e-16_ohm_m2": 10.9, "spin_polarisation_of_current_percent": 7}, "structure": {"cell": {"a": 2.75, "c": 18.088}, "sites": [["V", "1a", 0, 0, 0], ["V", "2g", 0, 0, 0.2004], ["V", "2g", 0, 0, 0.4], ["Rh", "1d", 0.5, 0.5, 0.5], ["Ir", "2h", 0.5, 0.5, 0.0995], ["Ir", "2h", 0.5, 0.5, 0.3017]], "relaxed_in": "r²SCAN", "starting_structure": "a calculated one from the Alexandria database"}, "ground_state": {"method": "r²SCAN", "program": "dft", "energy_above_hull_meV_per_atom": 49, "magnetic_order": "ferromagnetic", "kind_of_order_is_decided_in_this_method": false}, "notes_on_the_results": {"notes": ["The plasma frequency is 6.44 eV in the ab plane and 4.98 along c, with a root mean square of 5.99.", "The resistivity times λ is 5.82 × 10⁻¹⁶ Ω m² in the ab plane and 10.9 along c, with a harmonic mean of 6.89.", "The mean plasma frequency is 4.38 eV for the majority spin and 4.08 eV for the minority spin, which add in squares. In these sums the two spins have 0.44 and 0.43 states per eV and atom, with root-mean-square velocities of 4.79 and 4.48 × 10⁵ m/s. With one relaxation time, the current's spin polarisation is 7%, in favour of the majority spin.", "The remaining notes are on the crystal's structure and ground state.", "The magnetic order is undecided, since the lowest states are too close to rank with confidence."]}, "run_times": {"this_property": ["r²SCAN single point with band energies, 8 runs (10 atoms, 676 k-points, spin-polarised): from 23 s (bands at 77 k-points) to 36 s (bands at 320 k-points) on 16 vCPUs (AMD EPYC), summing to 4.2 min.", "BoltzTraP2, band interpolation and Boltzmann transport, 4 runs (10 atoms, 33 bands): from 22 s (77 irreducible k-points) to 31 s (180 irreducible k-points) on 4 vCPUs (AMD EPYC), summing to 1.9 min.", "Together these used 74 vCPU-minutes."]}}